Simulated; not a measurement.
{"formula": "Ca4MgNi3Si8O24", "space_group": "C2", "property": "infrared spectrum", "method": {"name": "r²SCAN+U (U = 2.4 eV on Ni), from the harmonic vibrations at Γ and the Born charges, with those charges from Berry phases, and with the electronic permittivity in HSE06", "program": "dft", "known_error": "In our tests of r²SCAN on 200 measured infrared and Raman lines of 41 crystals, half of the frequencies were within 1.6% and nine in ten within 7%, soft ones worst, but no intensity was compared with a measurement; none of those tests was on a magnet."}, "notes": ["In our tests HSE06's electronic permittivity was 5% below the measured one in MnO, and 7 to 25% below PBEsol+U's in four oxides.", "By symmetry, the optical modes are 57A + 60B, seen in both Raman and infrared spectra.", "Only a few kinds of bond are examined in naming a mode's motion, so it may also stretch others.", "The lines are at their harmonic, transverse frequencies. Stability away from Γ wasn't calculated. Intensities are areas, averaged over directions and for a mole of the formula as it's written. A relative one has the largest as 100. Brackets give the direction of the field that is absorbed. Only the main shares of the kinetic energy are given.", "The remaining notes are on the crystal's structure and ground state.", "In our tests on oxides of divalent Mn or Ni, the gap in r²SCAN with a U was mostly too narrow, by up to 1.8 eV.", "r²SCAN+U can choose the wrong magnetic order, or give one to a crystal that really has none."], "structure": {"cell": {"a": 9.764, "b": 8.893, "c": 10.487, "beta": 105.93}, "sites": [["Ca", "2a", 0, 0.0013, 0], ["Ca", "2b", 0, 0.0004, 0.5], ["Ca", "4c", 0.001, 0.4039, 0.7484], ["Mg", "2a", 0, 0.6121, 0], ["Ni", "2b", 0, 0.6123, 0.5], ["Ni", "4c", 0.0001, 0.7937, 0.7501], ["Si", "4c", 0.2133, 0.1093, 0.7604], ["Si", "4c", 0.2129, 0.11, 0.2606], ["Si", "4c", 0.2131, 0.2958, 0.5109], ["Si", "4c", 0.2128, 0.2965, 0.0103], ["O", "4c", 0.1161, 0.616, 0.6965], ["O", "4c", 0.1159, 0.7897, 0.4464], ["O", "4c", 0.1163, 0.7901, 0.9469], ["O", "4c", 0.1159, 0.6149, 0.1962], ["O", "4c", 0.138, 0.4536, 0.9648], ["O", "4c", 0.1397, 0.4539, 0.4654], ["O", "4c", 0.1397, 0.9518, 0.215], ["O", "4c", 0.1394, 0.9516, 0.7145], ["O", "4c", 0.1487, 0.1846, 0.3779], ["O", "4c", 0.1489, 0.1843, 0.8776], ["O", "4c", 0.1489, 0.2211, 0.1277], ["O", "4c", 0.1487, 0.2211, 0.6279]], "relaxed_in": "r²SCAN+U (U = 2.4 eV on Ni)", "starting_structure": "a calculated one from the Materials Project"}, "values": {"infrared_active_lines": 117, "strongest_line_cm-1": 870, "its_intensity_km_per_mol": 4272, "total_intensity_km_per_mol": 27997, "highest_polar_longitudinal_frequency_cm-1": 1131, "lines": [{"frequency_cm-1": 103, "symmetry": "B (⊥ b)", "relative_intensity": 0, "raman_active": true, "kinetic_energy": "Ca 61%, O 17%"}, {"frequency_cm-1": 103, "symmetry": "A (∥ b)", "relative_intensity": 0, "raman_active": true, "kinetic_energy": "Ca 64%, O 18%"}, {"frequency_cm-1": 113, "symmetry": "B (⊥ b)", "relative_intensity": 0, "raman_active": true, "kinetic_energy": "Ca 72%"}, {"frequency_cm-1": 121, "symmetry": "A (∥ b)", "relative_intensity": 0, "raman_active": true, "kinetic_energy": "Ni 39%, O 36%"}, {"frequency_cm-1": 124, "symmetry": "B (⊥ b)", "relative_intensity": 4, "raman_active": true, "kinetic_energy": "O 34%, Ca 30%, Ni 25%"}, {"frequency_cm-1": 130, "symmetry": "B (⊥ b)", "relative_intensity": 6, "raman_active": true, "kinetic_energy": "Ca 42%, O 34%"}, {"frequency_cm-1": 137, "symmetry": "A (∥ b)", "relative_intensity": 0, "raman_active": true, "kinetic_energy": "O 70%, Si 29%"}, {"frequency_cm-1": 145, "symmetry": "A (∥ b)", "relative_intensity": 0, "raman_active": true, "kinetic_energy": "O 43%, Ca 21%, Ni 20%"}, {"frequency_cm-1": 145, "symmetry": "B (⊥ b)", "relative_intensity": 0, "raman_active": true, "kinetic_energy": "O 40%, Ca 24%, Ni 22%"}, {"frequency_cm-1": 156, "symmetry": "B (⊥ b)", "relative_intensity": 0, "raman_active": true, "kinetic_energy": "Ca 36%, O 29%, Ni 23%"}, {"frequency_cm-1": 157, "symmetry": "A (∥ b)", "relative_intensity": 0, "raman_active": true, "kinetic_energy": "Ca 39%, O 26%, Ni 22%"}, {"frequency_cm-1": 163, "symmetry": "B (⊥ b)", "relative_intensity": 0, "raman_active": true, "kinetic_energy": "O 70%, Si 18%"}, {"frequency_cm-1": 165, "symmetry": "B (⊥ b)", "relative_intensity": 0, "raman_active": true, "kinetic_energy": "O 66%"}, {"frequency_cm-1": 175, "symmetry": "A (∥ b)", "relative_intensity": 0, "raman_active": true, "kinetic_energy": "Ca 59%, O 25%, Si 16%"}, {"frequency_cm-1": 180, "symmetry": "B (⊥ b)", "relative_intensity": 0, "raman_active": true, "kinetic_energy": "Ni 28%, O 28%, Ca 24%"}, {"frequency_cm-1": 192, "symmetry": "A (∥ b)", "relative_intensity": 3, "raman_active": true, "kinetic_energy": "O 45%, Ni 42%"}, {"frequency_cm-1": 201, "symmetry": "A (∥ b)", "relative_intensity": 0, "raman_active": true, "kinetic_energy": "Ni 44%, O 23%, Ca 21%"}, {"frequency_cm-1": 203, "symmetry": "B (⊥ b)", "relative_intensity": 0, "raman_active": true, "kinetic_energy": "Ca 40%, O 34%, Si 17%"}, {"frequency_cm-1": 204, "symmetry": "B (⊥ b)", "relative_intensity": 0, "raman_active": true, "kinetic_energy": "Ca 44%, Ni 33%, O 15%"}, {"frequency_cm-1": 206, "symmetry": "A (∥ b)", "relative_intensity": 0, "raman_active": true, "kinetic_energy": "Ni 43%, O 36%"}, {"frequency_cm-1": 216, "symmetry": "B (⊥ b)", "relative_intensity": 0, "raman_active": true, "kinetic_energy": "Ni 46%, O 37%"}, {"frequency_cm-1": 219, "symmetry": "A (∥ b)", "relative_intensity": 12, "raman_active": true, "kinetic_energy": "Ca 51%, O 24%"}, {"frequency_cm-1": 227, "symmetry": "B (⊥ b)", "relative_intensity": 0, "raman_active": true, "kinetic_energy": "O 56%, Ca 20%, Si 18%"}, {"frequency_cm-1": 227, "symmetry": "A (∥ b)", "relative_intensity": 3, "raman_active": true, "kinetic_energy": "O 45%, Ca 28%, Si 18%"}, {"frequency_cm-1": 230, "symmetry": "A (∥ b)", "relative_intensity": 2, "raman_active": true, "kinetic_energy": "O 42%, Ca 34%"}, {"frequency_cm-1": 239, "symmetry": "A (∥ b)", "relative_intensity": 0, "raman_active": true, "kinetic_energy": "O 67%, Si 29%"}, {"frequency_cm-1": 239, "symmetry": "B (⊥ b)", "relative_intensity": 0, "raman_active": true, "kinetic_energy": "Ni 42%, Ca 28%, O 22%"}, {"frequency_cm-1": 242, "symmetry": "B (⊥ b)", "relative_intensity": 0, "raman_active": true, "kinetic_energy": "Ni 48%, Ca 23%, O 19%"}, {"frequency_cm-1": 249, "symmetry": "A (∥ b)", "relative_intensity": 0, "raman_active": true, "kinetic_energy": "O 38%, Ni 18%, Ca 16%"}, {"frequency_cm-1": 260, "symmetry": "B (⊥ b)", "relative_intensity": 8, "raman_active": true, "kinetic_energy": "O 50%, Ni 31%"}, {"frequency_cm-1": 272, "symmetry": "A (∥ b)", "relative_intensity": 0, "raman_active": true, "kinetic_energy": "O 43%, Ni 33%"}, {"frequency_cm-1": 274, "symmetry": "B (⊥ b)", "relative_intensity": 7, "raman_active": true, "kinetic_energy": "O 62%, Ca 18%"}, {"frequency_cm-1": 278, "symmetry": "B (⊥ b)", "relative_intensity": 3, "raman_active": true, "kinetic_energy": "O 74%"}, {"frequency_cm-1": 279, "symmetry": "A (∥ b)", "relative_intensity": 0, "raman_active": true, "kinetic_energy": "O 76%"}, {"frequency_cm-1": 280, "symmetry": "B (⊥ b)", "relative_intensity": 0, "raman_active": true, "kinetic_energy": "O 49%"}, {"frequency_cm-1": 283, "symmetry": "A (∥ b)", "relative_intensity": 1, "raman_active": true, "kinetic_energy": "O 55%, Ni 21%"}, {"frequency_cm-1": 292, "symmetry": "B (⊥ b)", "relative_intensity": 2, "raman_active": true, "kinetic_energy": "O 46%, Ca 24%, Ni 17%"}, {"frequency_cm-1": 301, "symmetry": "A (∥ b)", "relative_intensity": 2, "raman_active": true, "kinetic_energy": "O 52%, Ni 19%"}, {"frequency_cm-1": 307, "symmetry": "B (⊥ b)", "relative_intensity": 20, "raman_active": true, "kinetic_energy": "O 52%, Ca 26%, Si 15%"}, {"frequency_cm-1": 307, "symmetry": "A (∥ b)", "relative_intensity": 0, "raman_active": true, "kinetic_energy": "O 78%"}, {"frequency_cm-1": 309, "symmetry": "B (⊥ b)", "relative_intensity": 4, "raman_active": true, "kinetic_energy": "O 76%"}, {"frequency_cm-1": 312, "symmetry": "A (∥ b)", "relative_intensity": 0, "raman_active": true, "kinetic_energy": "O 86%"}, {"frequency_cm-1": 318, "symmetry": "A (∥ b)", "relative_intensity": 0, "raman_active": true, "kinetic_energy": "O 78%"}, {"frequency_cm-1": 319, "symmetry": "B (⊥ b)", "relative_intensity": 5, "raman_active": true, "kinetic_energy": "O 56%, Mg 22%"}, {"frequency_cm-1": 322, "symmetry": "B (⊥ b)", "relative_intensity": 0, "raman_active": true, "kinetic_energy": "O 64%"}, {"frequency_cm-1": 323, "symmetry": "A (∥ b)", "relative_intensity": 0, "raman_active": true, "kinetic_energy": "O 79%"}, {"frequency_cm-1": 326, "symmetry": "B (⊥ b)", "relative_intensity": 0, "raman_active": true, "kinetic_energy": "O 69%"}, {"frequency_cm-1": 333, "symmetry": "B (⊥ b)", "relative_intensity": 0, "raman_active": true, "kinetic_energy": "O 74%"}, {"frequency_cm-1": 333, "symmetry": "A (∥ b)", "relative_intensity": 0, "raman_active": true, "kinetic_energy": "O 67%"}, {"frequency_cm-1": 345, "symmetry": "B (⊥ b)", "relative_intensity": 0, "raman_active": true, "kinetic_energy": "O 61%, Si 15%"}, {"frequency_cm-1": 346, "symmetry": "A (∥ b)", "relative_intensity": 0, "raman_active": true, "kinetic_energy": "O 65%, Mg 17%"}, {"frequency_cm-1": 354, "symmetry": "B (⊥ b)", "relative_intensity": 0, "raman_active": true, "kinetic_energy": "O 80%"}, {"frequency_cm-1": 359, "symmetry": "A (∥ b)", "relative_intensity": 0, "raman_active": true, "kinetic_energy": "O 71%, Mg 17%"}, {"frequency_cm-1": 361, "symmetry": "A (∥ b)", "relative_intensity": 0, "raman_active": true, "kinetic_energy": "O 66%, Si 19%"}, {"frequency_cm-1": 363, "symmetry": "B (⊥ b)", "relative_intensity": 12, "raman_active": true, "kinetic_energy": "O 60%, Si 15%"}, {"frequency_cm-1": 367, "symmetry": "A (∥ b)", "relative_intensity": 2, "raman_active": true, "kinetic_energy": "O 97%"}, {"frequency_cm-1": 372, "symmetry": "B (⊥ b)", "relative_intensity": 2, "raman_active": true, "kinetic_energy": "O 59%, Mg 19%, Si 18%"}, {"frequency_cm-1": 384, "symmetry": "B (⊥ b)", "relative_intensity": 0, "raman_active": true, "kinetic_energy": "O 76%"}, {"frequency_cm-1": 389, "symmetry": "A (∥ b)", "relative_intensity": 0, "raman_active": true, "kinetic_energy": "O 83%"}, {"frequency_cm-1": 391, "symmetry": "A (∥ b)", "relative_intensity": 0, "raman_active": true, "kinetic_energy": "O 73%, Si 19%"}, {"frequency_cm-1": 394, "symmetry": "B (⊥ b)", "relative_intensity": 0, "raman_active": true, "kinetic_energy": "O 74%"}, {"frequency_cm-1": 411, "symmetry": "B (⊥ b)", "relative_intensity": 0, "raman_active": true, "kinetic_energy": "O 88%"}, {"frequency_cm-1": 414, "symmetry": "A (∥ b)", "relative_intensity": 6, "raman_active": true, "kinetic_energy": "O 65%, Si 29%"}, {"frequency_cm-1": 416, "symmetry": "A (∥ b)", "relative_intensity": 0, "raman_active": true, "kinetic_energy": "O 79%"}, {"frequency_cm-1": 424, "symmetry": "B (⊥ b)", "relative_intensity": 0, "raman_active": true, "kinetic_energy": "O 75%"}, {"frequency_cm-1": 432, "symmetry": "B (⊥ b)", "relative_intensity": 0, "raman_active": true, "kinetic_energy": "O 74%, Si 20%"}, {"frequency_cm-1": 432, "symmetry": "A (∥ b)", "relative_intensity": 0, "raman_active": true, "kinetic_energy": "O 71%, Si 20%"}, {"frequency_cm-1": 442, "symmetry": "B (⊥ b)", "relative_intensity": 35, "raman_active": true, "kinetic_energy": "O 66%, Si 29%"}, {"frequency_cm-1": 446, "symmetry": "A (∥ b)", "relative_intensity": 0, "raman_active": true, "kinetic_energy": "O 77%, Si 17%"}, {"frequency_cm-1": 447, "symmetry": "B (⊥ b)", "relative_intensity": 45, "raman_active": true, "kinetic_energy": "O 70%, Si 24%"}, {"frequency_cm-1": 454, "symmetry": "B (⊥ b)", "relative_intensity": 11, "raman_active": true, "kinetic_energy": "O 63%, Mg 19%, Si 17%"}, {"frequency_cm-1": 464, "symmetry": "A (∥ b)", "relative_intensity": 33, "raman_active": true, "kinetic_energy": "O 70%, Si 24%"}, {"frequency_cm-1": 494, "symmetry": "A (∥ b)", "relative_intensity": 0, "raman_active": true, "kinetic_energy": "O 79%, Si 19%"}, {"frequency_cm-1": 497, "symmetry": "B (⊥ b)", "relative_intensity": 0, "raman_active": true, "kinetic_energy": "O 79%, Si 19%"}, {"frequency_cm-1": 498, "symmetry": "A (∥ b)", "relative_intensity": 22, "raman_active": true, "kinetic_energy": "O 80%, Si 20%"}, {"frequency_cm-1": 499, "symmetry": "B (⊥ b)", "relative_intensity": 6, "raman_active": true, "kinetic_energy": "O 66%, Si 29%"}, {"frequency_cm-1": 502, "symmetry": "A (∥ b)", "relative_intensity": 0, "raman_active": true, "kinetic_energy": "O 77%, Si 23%"}, {"frequency_cm-1": 509, "symmetry": "B (⊥ b)", "relative_intensity": 0, "raman_active": true, "kinetic_energy": "O 98%"}, {"frequency_cm-1": 513, "symmetry": "A (∥ b)", "relative_intensity": 0, "raman_active": true, "kinetic_energy": "O 98%"}, {"frequency_cm-1": 523, "symmetry": "A (∥ b)", "relative_intensity": 0, "raman_active": true, "kinetic_energy": "O 68%, Si 29%"}, {"frequency_cm-1": 537, "symmetry": "A (∥ b)", "relative_intensity": 0, "raman_active": true, "kinetic_energy": "O 82%, Si 15%"}, {"frequency_cm-1": 540, "symmetry": "B (⊥ b)", "relative_intensity": 0, "raman_active": true, "kinetic_energy": "O 81%, Si 15%"}, {"frequency_cm-1": 549, "symmetry": "B (⊥ b)", "relative_intensity": 0, "raman_active": true, "kinetic_energy": "O 72%, Si 23%"}, {"frequency_cm-1": 571, "symmetry": "A (∥ b)", "relative_intensity": 0, "raman_active": true, "kinetic_energy": "O 80%, Si 16%"}, {"frequency_cm-1": 576, "symmetry": "B (⊥ b)", "relative_intensity": 0, "raman_active": true, "kinetic_energy": "O 78%"}, {"frequency_cm-1": 626, "symmetry": "B (⊥ b)", "relative_intensity": 15, "raman_active": true, "kinetic_energy": "O 62%, Si 35%"}, {"frequency_cm-1": 652, "symmetry": "A (∥ b)", "relative_intensity": 0, "raman_active": true, "kinetic_energy": "Si 54%, O 45%"}, {"frequency_cm-1": 653, "symmetry": "B (⊥ b)", "relative_intensity": 0, "raman_active": true, "kinetic_energy": "Si 54%, O 45%"}, {"frequency_cm-1": 664, "symmetry": "A (∥ b)", "relative_intensity": 0, "raman_active": true, "kinetic_energy": "O 69%, Si 29%"}, {"frequency_cm-1": 672, "symmetry": "B (⊥ b)", "relative_intensity": 0, "raman_active": true, "kinetic_energy": "O 53%, Si 46%"}, {"frequency_cm-1": 672, "symmetry": "A (∥ b)", "relative_intensity": 0, "raman_active": true, "kinetic_energy": "O 53%, Si 45%"}, {"frequency_cm-1": 680, "symmetry": "A (∥ b)", "relative_intensity": 4, "raman_active": true, "kinetic_energy": "Si 85%, O 15%", "motion": "stretches Si–O"}, {"frequency_cm-1": 713, "symmetry": "B (⊥ b)", "relative_intensity": 0, "raman_active": true, "kinetic_energy": "Si 79%, O 20%", "motion": "stretches Si–O"}, {"frequency_cm-1": 870, "symmetry": "B (⊥ b)", "relative_intensity": 100, "raman_active": true, "kinetic_energy": "O 80%, Si 20%", "motion": "stretches Si–O"}, {"frequency_cm-1": 872, "symmetry": "A (∥ b)", "relative_intensity": 0, "raman_active": true, "kinetic_energy": "O 80%, Si 20%", "motion": "stretches Si–O"}, {"frequency_cm-1": 902, "symmetry": "B (⊥ b)", "relative_intensity": 0, "raman_active": true, "kinetic_energy": "O 82%, Si 18%", "motion": "stretches Si–O"}, {"frequency_cm-1": 904, "symmetry": "A (∥ b)", "relative_intensity": 23, "raman_active": true, "kinetic_energy": "O 80%, Si 20%", "motion": "stretches Si–O"}, {"frequency_cm-1": 911, "symmetry": "B (⊥ b)", "relative_intensity": 0, "raman_active": true, "kinetic_energy": "O 70%, Si 30%", "motion": "stretches Si–O"}, {"frequency_cm-1": 912, "symmetry": "A (∥ b)", "relative_intensity": 3, "raman_active": true, "kinetic_energy": "O 72%, Si 28%", "motion": "stretches Si–O"}, {"frequency_cm-1": 940, "symmetry": "A (∥ b)", "relative_intensity": 0, "raman_active": true, "kinetic_energy": "O 71%, Si 29%", "motion": "stretches Si–O"}, {"frequency_cm-1": 944, "symmetry": "B (⊥ b)", "relative_intensity": 5, "raman_active": true, "kinetic_energy": "O 70%, Si 30%", "motion": "stretches Si–O"}, {"frequency_cm-1": 952, "symmetry": "B (⊥ b)", "relative_intensity": 10, "raman_active": true, "kinetic_energy": "O 81%, Si 19%", "motion": "stretches Si–O"}, {"frequency_cm-1": 953, "symmetry": "A (∥ b)", "relative_intensity": 0, "raman_active": true, "kinetic_energy": "O 80%, Si 20%", "motion": "stretches Si–O"}, {"frequency_cm-1": 955, "symmetry": "B (⊥ b)", "relative_intensity": 69, "raman_active": true, "kinetic_energy": "O 67%, Si 33%", "motion": "stretches Si–O"}, {"frequency_cm-1": 968, "symmetry": "A (∥ b)", "relative_intensity": 37, "raman_active": true, "kinetic_energy": "O 87%", "motion": "stretches Si–O"}, {"frequency_cm-1": 978, "symmetry": "B (⊥ b)", "relative_intensity": 0, "raman_active": true, "kinetic_energy": "O 84%, Si 16%", "motion": "stretches Si–O"}, {"frequency_cm-1": 989, "symmetry": "A (∥ b)", "relative_intensity": 0, "raman_active": true, "kinetic_energy": "O 79%, Si 20%", "motion": "stretches Si–O"}, {"frequency_cm-1": 989, "symmetry": "B (⊥ b)", "relative_intensity": 0, "raman_active": true, "kinetic_energy": "O 79%, Si 20%", "motion": "stretches Si–O"}, {"frequency_cm-1": 1010, "symmetry": "A (∥ b)", "relative_intensity": 0, "raman_active": true, "kinetic_energy": "O 70%, Si 30%", "motion": "stretches Si–O"}, {"frequency_cm-1": 1026, "symmetry": "A (∥ b)", "relative_intensity": 0, "raman_active": true, "kinetic_energy": "O 55%, Si 45%", "motion": "stretches Si–O"}, {"frequency_cm-1": 1029, "symmetry": "B (⊥ b)", "relative_intensity": 4, "raman_active": true, "kinetic_energy": "O 57%, Si 43%", "motion": "stretches Si–O"}, {"frequency_cm-1": 1034, "symmetry": "B (⊥ b)", "relative_intensity": 0, "raman_active": true, "kinetic_energy": "O 56%, Si 44%", "motion": "stretches Si–O"}, {"frequency_cm-1": 1037, "symmetry": "A (∥ b)", "relative_intensity": 13, "raman_active": true, "kinetic_energy": "O 57%, Si 43%", "motion": "stretches Si–O"}, {"frequency_cm-1": 1040, "symmetry": "B (⊥ b)", "relative_intensity": 56, "raman_active": true, "kinetic_energy": "O 57%, Si 43%", "motion": "stretches Si–O"}, {"frequency_cm-1": 1048, "symmetry": "A (∥ b)", "relative_intensity": 0, "raman_active": true, "kinetic_energy": "O 57%, Si 43%", "motion": "stretches Si–O"}, {"frequency_cm-1": 1056, "symmetry": "A (∥ b)", "relative_intensity": 43, "raman_active": true, "kinetic_energy": "O 57%, Si 43%", "motion": "stretches Si–O"}, {"frequency_cm-1": 1061, "symmetry": "B (⊥ b)", "relative_intensity": 4, "raman_active": true, "kinetic_energy": "O 57%, Si 43%", "motion": "stretches Si–O"}]}, "ground_state": {"method": "r²SCAN+U", "program": "dft", "energy_above_hull_meV_per_atom": 0, "magnetic_order": "antiferromagnetic"}, "notes_on_the_results": {"notes": ["The Born charges, as means over directions and each element's atoms, are 2.46 for Ca, 2.15 for Mg, 2.10 for Ni, 3.26 for Si and −1.85 for O. A line's dipole needn't follow from the mean Born charges, since their principal values run from −2.83 to −1.31 for O."]}, "run_times": {"this_property": ["r²SCAN+U finite-difference Γ-point phonons with their ground state (80 atoms, 18 k-points, spin-polarised): 94 min on 16 vCPUs (AMD EPYC).", "r²SCAN+U single point with Berry-phase polarisation (80 atoms, 3×3×3 k-mesh, spin-polarised): 89 s on 4 vCPUs (Intel Xeon 6975P-C).", "r²SCAN+U single point with Berry-phase polarisation, 93 runs (80 atoms, 3×3×3 k-mesh, spin-polarised): 51 s to 5.2 min each on 16 vCPUs, summing to 2.5 h.", "r²SCAN+U single point with Berry-phase polarisation, 27 runs (80 atoms, 3×3×3 k-mesh, spin-polarised): 6 to 7 s each on one H100 GPU, summing to 2.9 min.", "HSE06 single point (80 atoms, 4 k-points, spin-polarised): 73 s on 16 vCPUs (AMD EPYC).", "HSE06 DFPT permittivity and Born charges with their ground state (80 atoms, 4 k-points, further k-points of its own for the field's response, spin-polarised): 10 min on 32 vCPUs (AMD EPYC).", "Together these used 71 vCPU-hours and 2.9 min of an H100."]}}